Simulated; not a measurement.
{"series": "Selective deposition: each precursor on amorphous Al₂O₃ with 7.2 F per nm²", "what_changes": "the precursor", "about": "These values are gathered from the members' own records, and the series may have further members that aren't given here. A pair of members is compared in the methods that have both. The methods disagree on it if two put it in opposite orders, each by more than any stated margin, and it's otherwise too close to tell if one is within that margin. Signs are counted likewise. A percentage is null where the mean size is within the margin. Agreement between methods doesn't show that they're right.", "quantities": [{"quantity": "the whole molecule's adsorption energy, in eV", "methods_and_checks": ["Plane-wave PAW DFT on slabs in the DFT code. Learned potentials proposed the structures, r²SCAN+rVV10 converged them, and any other method is a single point on those. Energies have no zero-point terms. The fastest of the searched reactions is taken for each member, by transition-state theory at 250 °C and 10 Pa, so its sort can change along the series. No rate can exceed the gas's collisions with a site. A star marks what is bound to the surface, and an amorphous face is one small patch, whose sites may not be typical. A product can fall back until its by-product leaves, or until a further step uses it up, which is assumed to take a second. An H atom that splits off an arriving molecule on a metal is assumed not to return. This method's transition states missed our check against measurements: r²SCAN+rVV10 put 18 of 19, mostly of small molecules on silicon and metals, lower against the gas than experiments do, and was off by 0.38 eV on average (76% of their mean size, or 3.7 decades in a rate at 250 °C), and rev-vdW-DF2 by 0.30 eV (59%). A second check judged r²SCAN+rVV10's mean errors by pass marks that we fixed beforehand. Its measurements are mostly of small molecules, and its desorptions mostly of weakly bound ones, near 200 K. The 55 free-energy barriers to desorption from metals were 22% off, mostly too high, which passes, but is no better than guessing one value for all (rev-vdW-DF2 was 30% off, mostly too low, and misses). Without Au and Ag r²SCAN+rVV10's error is 32%, which would miss. The 31 on bare oxides and graphite were 18% off, which passes (rev-vdW-DF2 was 29% off, and misses). The 20 prefactors of desorption were 1.5 decades off, mostly too high, which only just passes, but is no better than guessing one value for all. The 16 free-energy barriers to a first reaction on metals were 26% off, mostly too low, which misses (rev-vdW-DF2 was 26% off, mostly too low, and misses). The 14 free-energy barriers to a layer's decomposition on metals were 51% off, mostly too high, which misses, and is no better than guessing one value for all (rev-vdW-DF2 was 50% off, and misses). The worst was four times too high, in a perfect layer that left its fragments no free site, and 3 more layers gave no value. The 10 chances that a precursor reacts at a collision were 4.2 decades off, too high in 8, which misses, and is no better than guessing one value for all (rev-vdW-DF2 was 4.0 decades off, too high in 8, and misses). About half of those references are our estimates from the dose that saturates a face, whereas the calculation is for its best site. The 12 chances that H₂ or CH₄ reacts at a collision with a metal were 1.6 decades off, too high in 12, which passes (rev-vdW-DF2 was 1.0 decades off, too high in 10, and passes). The 43 full layers' densities were 27% off, which misses. On metals the outcome was right for 42 of 43 molecules that react on heating, and 18 of 27 that leave whole, which misses. Another 5 of its slowest cases hadn't ended. No rate was checked for a precursor of Mo, Ru or Hf, on a native oxide, or for any precursor on a layer. These are calculated steps on ideal slabs, and no forecast of whether or where a film grows, even where the methods agree. A rule that we built on such steps called 22 of 50 published cases of selective deposition rightly (44%), where always saying “no selectivity” gets 25."], "members": [{"member": "Hf(MeCp)₂Me(OMe) [methoxo(methyl)bis(methylcyclopentadienyl)hafnium]", "note": "Its cell is the wider one.", "r²SCAN+rVV10": -2.22, "rev-vdW-DF2": -1.99, "optB88-vdW": -2.35, "HSE06-D3(BJ)": -2.33, "ωB97M-V": -2.38}, {"member": "Hf(OtBu)₄ [tetrakis(tert-butoxo)hafnium]", "note": "Its cell is the wider one. The face has rearranged under the bound molecule, in that 1 of its Al–O and 2 of its Al–F bonds parted. The binding includes that, and no barrier to it was searched for.", "r²SCAN+rVV10": -2.8, "rev-vdW-DF2": -2.27, "optB88-vdW": -2.84, "HSE06-D3(BJ)": -2.75, "ωB97M-V": -2.97}, {"member": "HfCl₄ [hafnium tetrachloride]", "note": "The face has rearranged under the bound molecule, in that 1 of its Al–O bonds parted. The binding includes that, and no barrier to it was searched for.", "r²SCAN+rVV10": -1.58, "rev-vdW-DF2": -1.13, "optB88-vdW": -1.41, "HSE06-D3(BJ)": -1.68, "ωB97M-V": -1.74}, {"member": "Mo(PhEt)₂ [bis(ethylbenzene)molybdenum]", "note": "Its cell is the wider one. ", "r²SCAN+rVV10": -1.3, "rev-vdW-DF2": -1.16, "optB88-vdW": -1.43, "HSE06-D3(BJ)": -1.4}, {"member": "MoCl₅ [molybdenum pentachloride]", "note": "The face has rearranged under the bound molecule, in that 2 of its Al–O and 1 of its Al–F bonds parted. The binding includes that, and no barrier to it was searched for. The bound molecule has a bond far longer than in the gas (Mo–Cl, by 25%), so it's only loosely called whole.", "r²SCAN+rVV10": -1.61, "rev-vdW-DF2": -1.39, "optB88-vdW": -1.62, "HSE06-D3(BJ)": -1.8}, {"member": "MoOCl₄ [tetrachlorooxomolybdenum]", "note": "The face has rearranged under the bound molecule, in that 1 of its Al–F bonds parted. The binding includes that, and no barrier to it was searched for. D3's coefficients for Mo switch near these structures, by a step of about 0.08 eV for each such atom, so HSE06-D3(BJ)'s values are less sure.", "r²SCAN+rVV10": -1.26, "rev-vdW-DF2": -1.08, "optB88-vdW": -1.29, "HSE06-D3(BJ)": -1.35, "ωB97M-V": -1.32}, {"member": "Ru(EtCp)₂ [bis(ethylcyclopentadienyl)ruthenium]", "r²SCAN+rVV10": -1.27, "rev-vdW-DF2": -1.14, "optB88-vdW": -1.41, "HSE06-D3(BJ)": -1.38, "ωB97M-V": -1.31}, {"member": "Ru(PhEt)(Et-chd) [(1-ethyl-1,4-cyclohexadiene)(ethylbenzene)ruthenium]", "r²SCAN+rVV10": -1.46, "rev-vdW-DF2": -1.3, "optB88-vdW": -1.65, "HSE06-D3(BJ)": -1.57, "ωB97M-V": -1.53}, {"member": "Ru(dmbd)(CO)₃ [tricarbonyl(2,3-dimethylbutadiene)ruthenium]", "r²SCAN+rVV10": -1.23, "rev-vdW-DF2": -1.07, "optB88-vdW": -1.35, "HSE06-D3(BJ)": -1.25, "ωB97M-V": -1.17}, {"member": "Ru(tmm)(CO)₃ [tricarbonyl(trimethylenemethane)ruthenium]", "r²SCAN+rVV10": -1.11, "rev-vdW-DF2": -0.97, "optB88-vdW": -1.22, "HSE06-D3(BJ)": -1.12, "ωB97M-V": -1.06}, {"member": "RuCp₂ [bis(cyclopentadienyl)ruthenium]", "r²SCAN+rVV10": -1.03, "rev-vdW-DF2": -0.9, "optB88-vdW": -1.08, "HSE06-D3(BJ)": -1.09, "ωB97M-V": -1.06}, {"member": "RuO₄ [ruthenium tetroxide]", "r²SCAN+rVV10": -0.94, "rev-vdW-DF2": -0.76, "optB88-vdW": -0.9, "HSE06-D3(BJ)": -0.91}]}, {"quantity": "the energy of the fastest reaction's top, from the reactants, in eV", "methods_and_checks": ["Plane-wave PAW DFT on slabs in the DFT code. Learned potentials proposed the structures, r²SCAN+rVV10 converged them, and any other method is a single point on those. Energies have no zero-point terms. The fastest of the searched reactions is taken for each member, by transition-state theory at 250 °C and 10 Pa, so its sort can change along the series. No rate can exceed the gas's collisions with a site. A star marks what is bound to the surface, and an amorphous face is one small patch, whose sites may not be typical. A product can fall back until its by-product leaves, or until a further step uses it up, which is assumed to take a second. An H atom that splits off an arriving molecule on a metal is assumed not to return. This method's transition states missed our check against measurements: r²SCAN+rVV10 put 18 of 19, mostly of small molecules on silicon and metals, lower against the gas than experiments do, and was off by 0.38 eV on average (76% of their mean size, or 3.7 decades in a rate at 250 °C), and rev-vdW-DF2 by 0.30 eV (59%). A second check judged r²SCAN+rVV10's mean errors by pass marks that we fixed beforehand. Its measurements are mostly of small molecules, and its desorptions mostly of weakly bound ones, near 200 K. The 55 free-energy barriers to desorption from metals were 22% off, mostly too high, which passes, but is no better than guessing one value for all (rev-vdW-DF2 was 30% off, mostly too low, and misses). Without Au and Ag r²SCAN+rVV10's error is 32%, which would miss. The 31 on bare oxides and graphite were 18% off, which passes (rev-vdW-DF2 was 29% off, and misses). The 20 prefactors of desorption were 1.5 decades off, mostly too high, which only just passes, but is no better than guessing one value for all. The 16 free-energy barriers to a first reaction on metals were 26% off, mostly too low, which misses (rev-vdW-DF2 was 26% off, mostly too low, and misses). The 14 free-energy barriers to a layer's decomposition on metals were 51% off, mostly too high, which misses, and is no better than guessing one value for all (rev-vdW-DF2 was 50% off, and misses). The worst was four times too high, in a perfect layer that left its fragments no free site, and 3 more layers gave no value. The 10 chances that a precursor reacts at a collision were 4.2 decades off, too high in 8, which misses, and is no better than guessing one value for all (rev-vdW-DF2 was 4.0 decades off, too high in 8, and misses). About half of those references are our estimates from the dose that saturates a face, whereas the calculation is for its best site. The 12 chances that H₂ or CH₄ reacts at a collision with a metal were 1.6 decades off, too high in 12, which passes (rev-vdW-DF2 was 1.0 decades off, too high in 10, and passes). The 43 full layers' densities were 27% off, which misses. On metals the outcome was right for 42 of 43 molecules that react on heating, and 18 of 27 that leave whole, which misses. Another 5 of its slowest cases hadn't ended. No rate was checked for a precursor of Mo, Ru or Hf, on a native oxide, or for any precursor on a layer. These are calculated steps on ideal slabs, and no forecast of whether or where a film grows, even where the methods agree. A rule that we built on such steps called 22 of 50 published cases of selective deposition rightly (44%), where always saying “no selectivity” gets 25."], "members": [{"member": "Hf(MeCp)₂Me(OMe) [methoxo(methyl)bis(methylcyclopentadienyl)hafnium]", "note": "F* + Hf(MeCp)₂Me(OMe) → OMe* + Hf(MeCp)₂MeF. One of its bonds parts where no saddle was located, so its saddle is that of another stage. In r²SCAN+rVV10 its products lie 1.00 eV above that top, which can matter more to its rate. Its cell is the wider one.", "r²SCAN+rVV10": -1.05, "rev-vdW-DF2": -0.78, "optB88-vdW": -1.09, "HSE06-D3(BJ)": -1.08, "ωB97M-V": -1.14}, {"member": "Hf(OtBu)₄ [tetrakis(tert-butoxo)hafnium]", "note": "Hf(OtBu)₄ → Hf(OtBu)₃* + OtBu*. Its top has no imaginary vibration among the atoms that were moved, so it's very flat, or needs more of the face to move. One of its bonds parts where no saddle was located, so its saddle is that of another stage. Its cell is the wider one. The face has rearranged under the bound molecule, in that 1 of its Al–O and 2 of its Al–F bonds parted. The binding includes that, and no barrier to it was searched for.", "r²SCAN+rVV10": -2.56, "rev-vdW-DF2": -1.98, "optB88-vdW": -2.62, "HSE06-D3(BJ)": -2.5, "ωB97M-V": -2.74}, {"member": "HfCl₄ [hafnium tetrachloride]", "note": "F* + HfCl₄ → Cl* + HfFCl₃. Another proposed path, which might be lower, came to nothing in DFT. A stretch of its way has no located saddle, and a higher one may lie there. Its saddle is very loose, or another motion's. In r²SCAN+rVV10 its products lie 0.74 eV above that top, which can matter more to its rate. The face has rearranged under the bound molecule, in that 1 of its Al–O bonds parted. The binding includes that, and no barrier to it was searched for.", "r²SCAN+rVV10": -0.73, "rev-vdW-DF2": -0.51, "optB88-vdW": -0.71, "HSE06-D3(BJ)": -0.82, "ωB97M-V": -0.79}, {"member": "Mo(PhEt)₂ [bis(ethylbenzene)molybdenum]", "note": "Mo(PhEt)₂ → Mo(PhEt)* + PhEt. A stretch of its way has no located saddle, and a higher one may lie there. One of its bonds parts where no saddle was located, so its saddle is that of another stage. In r²SCAN+rVV10 its products lie 0.65 eV above that top, which can matter more to its rate. Its cell is the wider one. ", "r²SCAN+rVV10": 1.03, "rev-vdW-DF2": 1.07, "optB88-vdW": 0.62, "HSE06-D3(BJ)": 1.14}, {"member": "MoCl₅ [molybdenum pentachloride]", "note": "F* + MoCl₅ → Cl* + MoFCl₄. Another proposed path, which might be lower, came to nothing in DFT. Its saddle is very loose, or another motion's. In r²SCAN+rVV10 its products lie 0.72 eV above that top, which can matter more to its rate. Another reaction is quicker, but mostly turns back (MoCl₅ → MoCl₄* + Cl*). The face has rearranged under the bound molecule, in that 2 of its Al–O and 1 of its Al–F bonds parted. The binding includes that, and no barrier to it was searched for. The bound molecule has a bond far longer than in the gas (Mo–Cl, by 25%), so it's only loosely called whole.", "r²SCAN+rVV10": -0.55, "rev-vdW-DF2": -0.36, "optB88-vdW": -0.56, "HSE06-D3(BJ)": -0.63}, {"member": "MoOCl₄ [tetrachlorooxomolybdenum]", "note": "F* + MoOCl₄ → Cl* + MoOFCl₃. In r²SCAN+rVV10 its products lie 0.40 eV above that top, which can matter more to its rate. Another reaction is quicker, but mostly turns back (MoOCl₄ → MoOCl₃* + Cl*). The face has rearranged under the bound molecule, in that 1 of its Al–F bonds parted. The binding includes that, and no barrier to it was searched for. D3's coefficients for Mo switch near these structures, by a step of about 0.08 eV for each such atom, so HSE06-D3(BJ)'s values are less sure.", "r²SCAN+rVV10": -0.31, "rev-vdW-DF2": -0.01, "optB88-vdW": -0.29, "HSE06-D3(BJ)": -0.36}, {"member": "Ru(EtCp)₂ [bis(ethylcyclopentadienyl)ruthenium]", "note": "Ru(EtCp)₂ → Ru(EtCp)* + EtCp*. Its top has no imaginary vibration among the atoms that were moved, so it's very flat, or needs more of the face to move. Its saddle is very loose, or another motion's.", "r²SCAN+rVV10": 2.24, "rev-vdW-DF2": 2.37, "optB88-vdW": 1.84, "HSE06-D3(BJ)": 2.16, "ωB97M-V": 2.18}, {"member": "Ru(PhEt)(Et-chd) [(1-ethyl-1,4-cyclohexadiene)(ethylbenzene)ruthenium]", "note": "Ru(PhEt)(Et-chd) → Ru(PhEt)* + Et-chd. Another proposed path, which might be lower, came to nothing in DFT. One of its bonds parts where no saddle was located, so its saddle is that of another stage. Its saddle is very loose, or another motion's. ", "r²SCAN+rVV10": 0.85, "rev-vdW-DF2": 0.92, "optB88-vdW": 0.41, "HSE06-D3(BJ)": 0.65, "ωB97M-V": 0.62}, {"member": "Ru(dmbd)(CO)₃ [tricarbonyl(2,3-dimethylbutadiene)ruthenium]", "note": "Ru(dmbd)(CO)₃ → Ru(dmbd)(CO)₂* + CO.", "r²SCAN+rVV10": 0.29, "rev-vdW-DF2": 0.47, "optB88-vdW": 0.13, "HSE06-D3(BJ)": 0.34, "ωB97M-V": 0.19}, {"member": "Ru(tmm)(CO)₃ [tricarbonyl(trimethylenemethane)ruthenium]", "note": "Ru(tmm)(CO)₃ → Ru(tmm)(CO)₂* + CO.", "r²SCAN+rVV10": 0.49, "rev-vdW-DF2": 0.69, "optB88-vdW": 0.38, "HSE06-D3(BJ)": 0.62, "ωB97M-V": 0.5}, {"member": "RuCp₂ [bis(cyclopentadienyl)ruthenium]", "note": "RuCp₂ → Ru(C₅H₅)* + C₅H₅*. Its top is the highest structure on the lowest way through all that DFT's search calculated, and may be no true saddle. A stretch of that way, between two like minima, has no located saddle, and a higher one may lie there.", "r²SCAN+rVV10": 1.1, "rev-vdW-DF2": 1.23, "optB88-vdW": 0.95, "HSE06-D3(BJ)": 1.27, "ωB97M-V": 1.34}, {"member": "RuO₄ [ruthenium tetroxide]", "note": "F* + RuO₄ → RuO₄F*, bound by one of its O in the place of that F.", "r²SCAN+rVV10": 0.07, "rev-vdW-DF2": 0.3, "optB88-vdW": 0.15, "HSE06-D3(BJ)": 0.19}]}, {"quantity": "the fastest reaction's barrier from the bound molecule, in eV", "methods_and_checks": ["Plane-wave PAW DFT on slabs in the DFT code. Learned potentials proposed the structures, r²SCAN+rVV10 converged them, and any other method is a single point on those. Energies have no zero-point terms. The fastest of the searched reactions is taken for each member, by transition-state theory at 250 °C and 10 Pa, so its sort can change along the series. No rate can exceed the gas's collisions with a site. A star marks what is bound to the surface, and an amorphous face is one small patch, whose sites may not be typical. A product can fall back until its by-product leaves, or until a further step uses it up, which is assumed to take a second. An H atom that splits off an arriving molecule on a metal is assumed not to return. This method's transition states missed our check against measurements: r²SCAN+rVV10 put 18 of 19, mostly of small molecules on silicon and metals, lower against the gas than experiments do, and was off by 0.38 eV on average (76% of their mean size, or 3.7 decades in a rate at 250 °C), and rev-vdW-DF2 by 0.30 eV (59%). A second check judged r²SCAN+rVV10's mean errors by pass marks that we fixed beforehand. Its measurements are mostly of small molecules, and its desorptions mostly of weakly bound ones, near 200 K. The 55 free-energy barriers to desorption from metals were 22% off, mostly too high, which passes, but is no better than guessing one value for all (rev-vdW-DF2 was 30% off, mostly too low, and misses). Without Au and Ag r²SCAN+rVV10's error is 32%, which would miss. The 31 on bare oxides and graphite were 18% off, which passes (rev-vdW-DF2 was 29% off, and misses). The 20 prefactors of desorption were 1.5 decades off, mostly too high, which only just passes, but is no better than guessing one value for all. The 16 free-energy barriers to a first reaction on metals were 26% off, mostly too low, which misses (rev-vdW-DF2 was 26% off, mostly too low, and misses). The 14 free-energy barriers to a layer's decomposition on metals were 51% off, mostly too high, which misses, and is no better than guessing one value for all (rev-vdW-DF2 was 50% off, and misses). The worst was four times too high, in a perfect layer that left its fragments no free site, and 3 more layers gave no value. The 10 chances that a precursor reacts at a collision were 4.2 decades off, too high in 8, which misses, and is no better than guessing one value for all (rev-vdW-DF2 was 4.0 decades off, too high in 8, and misses). About half of those references are our estimates from the dose that saturates a face, whereas the calculation is for its best site. The 12 chances that H₂ or CH₄ reacts at a collision with a metal were 1.6 decades off, too high in 12, which passes (rev-vdW-DF2 was 1.0 decades off, too high in 10, and passes). The 43 full layers' densities were 27% off, which misses. On metals the outcome was right for 42 of 43 molecules that react on heating, and 18 of 27 that leave whole, which misses. Another 5 of its slowest cases hadn't ended. No rate was checked for a precursor of Mo, Ru or Hf, on a native oxide, or for any precursor on a layer. These are calculated steps on ideal slabs, and no forecast of whether or where a film grows, even where the methods agree. A rule that we built on such steps called 22 of 50 published cases of selective deposition rightly (44%), where always saying “no selectivity” gets 25."], "members": [{"member": "Hf(MeCp)₂Me(OMe) [methoxo(methyl)bis(methylcyclopentadienyl)hafnium]", "note": "F* + Hf(MeCp)₂Me(OMe) → OMe* + Hf(MeCp)₂MeF. One of its bonds parts where no saddle was located, so its saddle is that of another stage. In r²SCAN+rVV10 its products lie 1.00 eV above that top, which can matter more to its rate. Its cell is the wider one.", "r²SCAN+rVV10": 1.17, "rev-vdW-DF2": 1.21, "optB88-vdW": 1.26, "HSE06-D3(BJ)": 1.24, "ωB97M-V": 1.24}, {"member": "Hf(OtBu)₄ [tetrakis(tert-butoxo)hafnium]", "note": "Hf(OtBu)₄ → Hf(OtBu)₃* + OtBu*. Its top has no imaginary vibration among the atoms that were moved, so it's very flat, or needs more of the face to move. One of its bonds parts where no saddle was located, so its saddle is that of another stage. Its cell is the wider one. The face has rearranged under the bound molecule, in that 1 of its Al–O and 2 of its Al–F bonds parted. The binding includes that, and no barrier to it was searched for.", "r²SCAN+rVV10": 0.25, "rev-vdW-DF2": 0.3, "optB88-vdW": 0.22, "HSE06-D3(BJ)": 0.25, "ωB97M-V": 0.23}, {"member": "HfCl₄ [hafnium tetrachloride]", "note": "F* + HfCl₄ → Cl* + HfFCl₃. Another proposed path, which might be lower, came to nothing in DFT. A stretch of its way has no located saddle, and a higher one may lie there. Its saddle is very loose, or another motion's. In r²SCAN+rVV10 its products lie 0.74 eV above that top, which can matter more to its rate. The face has rearranged under the bound molecule, in that 1 of its Al–O bonds parted. The binding includes that, and no barrier to it was searched for.", "r²SCAN+rVV10": 0.85, "rev-vdW-DF2": 0.62, "optB88-vdW": 0.7, "HSE06-D3(BJ)": 0.86, "ωB97M-V": 0.95}, {"member": "Mo(PhEt)₂ [bis(ethylbenzene)molybdenum]", "note": "Mo(PhEt)₂ → Mo(PhEt)* + PhEt. A stretch of its way has no located saddle, and a higher one may lie there. One of its bonds parts where no saddle was located, so its saddle is that of another stage. In r²SCAN+rVV10 its products lie 0.65 eV above that top, which can matter more to its rate. Its cell is the wider one. ", "r²SCAN+rVV10": 2.33, "rev-vdW-DF2": 2.23, "optB88-vdW": 2.05, "HSE06-D3(BJ)": 2.54}, {"member": "MoCl₅ [molybdenum pentachloride]", "note": "F* + MoCl₅ → Cl* + MoFCl₄. Another proposed path, which might be lower, came to nothing in DFT. Its saddle is very loose, or another motion's. In r²SCAN+rVV10 its products lie 0.72 eV above that top, which can matter more to its rate. Another reaction is quicker, but mostly turns back (MoCl₅ → MoCl₄* + Cl*). The face has rearranged under the bound molecule, in that 2 of its Al–O and 1 of its Al–F bonds parted. The binding includes that, and no barrier to it was searched for. The bound molecule has a bond far longer than in the gas (Mo–Cl, by 25%), so it's only loosely called whole.", "r²SCAN+rVV10": 1.06, "rev-vdW-DF2": 1.04, "optB88-vdW": 1.06, "HSE06-D3(BJ)": 1.17}, {"member": "MoOCl₄ [tetrachlorooxomolybdenum]", "note": "F* + MoOCl₄ → Cl* + MoOFCl₃. In r²SCAN+rVV10 its products lie 0.40 eV above that top, which can matter more to its rate. Another reaction is quicker, but mostly turns back (MoOCl₄ → MoOCl₃* + Cl*). The face has rearranged under the bound molecule, in that 1 of its Al–F bonds parted. The binding includes that, and no barrier to it was searched for. D3's coefficients for Mo switch near these structures, by a step of about 0.08 eV for each such atom, so HSE06-D3(BJ)'s values are less sure.", "r²SCAN+rVV10": 0.96, "rev-vdW-DF2": 1.07, "optB88-vdW": 1.0, "HSE06-D3(BJ)": 0.99}, {"member": "Ru(EtCp)₂ [bis(ethylcyclopentadienyl)ruthenium]", "note": "Ru(EtCp)₂ → Ru(EtCp)* + EtCp*. Its top has no imaginary vibration among the atoms that were moved, so it's very flat, or needs more of the face to move. Its saddle is very loose, or another motion's.", "r²SCAN+rVV10": 3.51, "rev-vdW-DF2": 3.51, "optB88-vdW": 3.24, "HSE06-D3(BJ)": 3.54, "ωB97M-V": 3.49}, {"member": "Ru(PhEt)(Et-chd) [(1-ethyl-1,4-cyclohexadiene)(ethylbenzene)ruthenium]", "note": "Ru(PhEt)(Et-chd) → Ru(PhEt)* + Et-chd. Another proposed path, which might be lower, came to nothing in DFT. One of its bonds parts where no saddle was located, so its saddle is that of another stage. Its saddle is very loose, or another motion's. ", "r²SCAN+rVV10": 2.31, "rev-vdW-DF2": 2.22, "optB88-vdW": 2.06, "HSE06-D3(BJ)": 2.21, "ωB97M-V": 2.15}, {"member": "Ru(dmbd)(CO)₃ [tricarbonyl(2,3-dimethylbutadiene)ruthenium]", "note": "Ru(dmbd)(CO)₃ → Ru(dmbd)(CO)₂* + CO.", "r²SCAN+rVV10": 1.52, "rev-vdW-DF2": 1.55, "optB88-vdW": 1.49, "HSE06-D3(BJ)": 1.59, "ωB97M-V": 1.37}, {"member": "Ru(tmm)(CO)₃ [tricarbonyl(trimethylenemethane)ruthenium]", "note": "Ru(tmm)(CO)₃ → Ru(tmm)(CO)₂* + CO.", "r²SCAN+rVV10": 1.6, "rev-vdW-DF2": 1.66, "optB88-vdW": 1.59, "HSE06-D3(BJ)": 1.74, "ωB97M-V": 1.55}, {"member": "RuCp₂ [bis(cyclopentadienyl)ruthenium]", "note": "RuCp₂ → Ru(C₅H₅)* + C₅H₅*. Its top is the highest structure on the lowest way through all that DFT's search calculated, and may be no true saddle. A stretch of that way, between two like minima, has no located saddle, and a higher one may lie there.", "r²SCAN+rVV10": 2.13, "rev-vdW-DF2": 2.13, "optB88-vdW": 2.03, "HSE06-D3(BJ)": 2.36, "ωB97M-V": 2.4}, {"member": "RuO₄ [ruthenium tetroxide]", "note": "F* + RuO₄ → RuO₄F*, bound by one of its O in the place of that F.", "r²SCAN+rVV10": 1.01, "rev-vdW-DF2": 1.06, "optB88-vdW": 1.05, "HSE06-D3(BJ)": 1.1}]}, {"quantity": "the fastest reaction's effective free-energy barrier G at 250 °C and 10 Pa, in eV, such that its rate for a site is (kT/h) exp(−G/kT)", "methods_and_checks": ["Plane-wave PAW DFT on slabs in the DFT code. Learned potentials proposed the structures, r²SCAN+rVV10 converged them, and any other method is a single point on those. Energies have no zero-point terms. The fastest of the searched reactions is taken for each member, by transition-state theory at 250 °C and 10 Pa, so its sort can change along the series. No rate can exceed the gas's collisions with a site. A star marks what is bound to the surface, and an amorphous face is one small patch, whose sites may not be typical. A product can fall back until its by-product leaves, or until a further step uses it up, which is assumed to take a second. An H atom that splits off an arriving molecule on a metal is assumed not to return. This method's transition states missed our check against measurements: r²SCAN+rVV10 put 18 of 19, mostly of small molecules on silicon and metals, lower against the gas than experiments do, and was off by 0.38 eV on average (76% of their mean size, or 3.7 decades in a rate at 250 °C), and rev-vdW-DF2 by 0.30 eV (59%). A second check judged r²SCAN+rVV10's mean errors by pass marks that we fixed beforehand. Its measurements are mostly of small molecules, and its desorptions mostly of weakly bound ones, near 200 K. The 55 free-energy barriers to desorption from metals were 22% off, mostly too high, which passes, but is no better than guessing one value for all (rev-vdW-DF2 was 30% off, mostly too low, and misses). Without Au and Ag r²SCAN+rVV10's error is 32%, which would miss. The 31 on bare oxides and graphite were 18% off, which passes (rev-vdW-DF2 was 29% off, and misses). The 20 prefactors of desorption were 1.5 decades off, mostly too high, which only just passes, but is no better than guessing one value for all. The 16 free-energy barriers to a first reaction on metals were 26% off, mostly too low, which misses (rev-vdW-DF2 was 26% off, mostly too low, and misses). The 14 free-energy barriers to a layer's decomposition on metals were 51% off, mostly too high, which misses, and is no better than guessing one value for all (rev-vdW-DF2 was 50% off, and misses). The worst was four times too high, in a perfect layer that left its fragments no free site, and 3 more layers gave no value. The 10 chances that a precursor reacts at a collision were 4.2 decades off, too high in 8, which misses, and is no better than guessing one value for all (rev-vdW-DF2 was 4.0 decades off, too high in 8, and misses). About half of those references are our estimates from the dose that saturates a face, whereas the calculation is for its best site. The 12 chances that H₂ or CH₄ reacts at a collision with a metal were 1.6 decades off, too high in 12, which passes (rev-vdW-DF2 was 1.0 decades off, too high in 10, and passes). The 43 full layers' densities were 27% off, which misses. On metals the outcome was right for 42 of 43 molecules that react on heating, and 18 of 27 that leave whole, which misses. Another 5 of its slowest cases hadn't ended. No rate was checked for a precursor of Mo, Ru or Hf, on a native oxide, or for any precursor on a layer. These are calculated steps on ideal slabs, and no forecast of whether or where a film grows, even where the methods agree. A rule that we built on such steps called 22 of 50 published cases of selective deposition rightly (44%), where always saying “no selectivity” gets 25."], "members": [{"member": "Hf(MeCp)₂Me(OMe) [methoxo(methyl)bis(methylcyclopentadienyl)hafnium]", "note": "F* + Hf(MeCp)₂Me(OMe) → OMe* + Hf(MeCp)₂MeF. One of its bonds parts where no saddle was located, so its saddle is that of another stage. In r²SCAN+rVV10 its products lie 1.00 eV above that top, which can matter more to its rate. In r²SCAN+rVV10 that rate is 10^0.8 s⁻¹. Its cell is the wider one.", "r²SCAN+rVV10": 1.27, "rev-vdW-DF2": 1.29, "optB88-vdW": 1.37, "HSE06-D3(BJ)": 1.35, "ωB97M-V": 1.38}, {"member": "Hf(OtBu)₄ [tetrakis(tert-butoxo)hafnium]", "note": "Hf(OtBu)₄ → Hf(OtBu)₃* + OtBu*. Its top has no imaginary vibration among the atoms that were moved, so it's very flat, or needs more of the face to move. One of its bonds parts where no saddle was located, so its saddle is that of another stage. In r²SCAN+rVV10 that rate is 10^4.0 s⁻¹. Even unreacted, the molecule stays bound for over a second. Its cell is the wider one. The face has rearranged under the bound molecule, in that 1 of its Al–O and 2 of its Al–F bonds parted. The binding includes that, and no barrier to it was searched for.", "r²SCAN+rVV10": 0.94, "rev-vdW-DF2": 0.94, "optB88-vdW": 0.94, "HSE06-D3(BJ)": 0.94, "ωB97M-V": 0.94}, {"member": "HfCl₄ [hafnium tetrachloride]", "note": "F* + HfCl₄ → Cl* + HfFCl₃. Another proposed path, which might be lower, came to nothing in DFT. A stretch of its way has no located saddle, and a higher one may lie there. Its saddle is very loose, or another motion's. In r²SCAN+rVV10 its products lie 0.74 eV above that top, which can matter more to its rate. In r²SCAN+rVV10 that rate is 10^3.8 s⁻¹. The face has rearranged under the bound molecule, in that 1 of its Al–O bonds parted. The binding includes that, and no barrier to it was searched for.", "r²SCAN+rVV10": 0.96, "rev-vdW-DF2": 1.0, "optB88-vdW": 0.94, "HSE06-D3(BJ)": 0.99, "ωB97M-V": 1.04}, {"member": "Mo(PhEt)₂ [bis(ethylbenzene)molybdenum]", "note": "Mo(PhEt)₂ → Mo(PhEt)* + PhEt. A stretch of its way has no located saddle, and a higher one may lie there. One of its bonds parts where no saddle was located, so its saddle is that of another stage. In r²SCAN+rVV10 its products lie 0.65 eV above that top, which can matter more to its rate. In r²SCAN+rVV10 that rate is 10^-12.0 s⁻¹. Its cell is the wider one. ", "r²SCAN+rVV10": 2.6, "rev-vdW-DF2": 2.61, "optB88-vdW": 2.24, "HSE06-D3(BJ)": 2.69}, {"member": "MoCl₅ [molybdenum pentachloride]", "note": "F* + MoCl₅ → Cl* + MoFCl₄. Another proposed path, which might be lower, came to nothing in DFT. Its saddle is very loose, or another motion's. In r²SCAN+rVV10 its products lie 0.72 eV above that top, which can matter more to its rate. Another reaction is quicker, but mostly turns back (MoCl₅ → MoCl₄* + Cl*). In r²SCAN+rVV10 that rate is 10^1.5 s⁻¹. The face has rearranged under the bound molecule, in that 2 of its Al–O and 1 of its Al–F bonds parted. The binding includes that, and no barrier to it was searched for. The bound molecule has a bond far longer than in the gas (Mo–Cl, by 25%), so it's only loosely called whole.", "r²SCAN+rVV10": 1.2, "rev-vdW-DF2": 1.27, "optB88-vdW": 1.24, "HSE06-D3(BJ)": 1.35}, {"member": "MoOCl₄ [tetrachlorooxomolybdenum]", "note": "F* + MoOCl₄ → Cl* + MoOFCl₃. In r²SCAN+rVV10 its products lie 0.40 eV above that top, which can matter more to its rate. Another reaction is quicker, but mostly turns back (MoOCl₄ → MoOCl₃* + Cl*). In r²SCAN+rVV10 that rate is 10^0.5 s⁻¹. The face has rearranged under the bound molecule, in that 1 of its Al–F bonds parted. The binding includes that, and no barrier to it was searched for. D3's coefficients for Mo switch near these structures, by a step of about 0.08 eV for each such atom, so HSE06-D3(BJ)'s values are less sure.", "r²SCAN+rVV10": 1.3, "rev-vdW-DF2": 1.6, "optB88-vdW": 1.32, "HSE06-D3(BJ)": 1.25}, {"member": "Ru(EtCp)₂ [bis(ethylcyclopentadienyl)ruthenium]", "note": "Ru(EtCp)₂ → Ru(EtCp)* + EtCp*. Its top has no imaginary vibration among the atoms that were moved, so it's very flat, or needs more of the face to move. Its saddle is very loose, or another motion's. No value is given, since a reaction is crossed far faster than any lasts, so that the rate would rest on what happens next."}, {"member": "Ru(PhEt)(Et-chd) [(1-ethyl-1,4-cyclohexadiene)(ethylbenzene)ruthenium]", "note": "Ru(PhEt)(Et-chd) → Ru(PhEt)* + Et-chd. Another proposed path, which might be lower, came to nothing in DFT. One of its bonds parts where no saddle was located, so its saddle is that of another stage. Its saddle is very loose, or another motion's. In r²SCAN+rVV10 that rate is 10^-8.9 s⁻¹. ", "r²SCAN+rVV10": 2.27, "rev-vdW-DF2": 2.34, "optB88-vdW": 1.86, "HSE06-D3(BJ)": 2.07, "ωB97M-V": 2.04}, {"member": "Ru(dmbd)(CO)₃ [tricarbonyl(2,3-dimethylbutadiene)ruthenium]", "note": "Ru(dmbd)(CO)₃ → Ru(dmbd)(CO)₂* + CO. In r²SCAN+rVV10 that rate is 10^-4.4 s⁻¹.", "r²SCAN+rVV10": 1.81, "rev-vdW-DF2": 2.0, "optB88-vdW": 1.66, "HSE06-D3(BJ)": 1.86, "ωB97M-V": 1.72}, {"member": "Ru(tmm)(CO)₃ [tricarbonyl(trimethylenemethane)ruthenium]", "note": "Ru(tmm)(CO)₃ → Ru(tmm)(CO)₂* + CO. In r²SCAN+rVV10 that rate is 10^-6.3 s⁻¹.", "r²SCAN+rVV10": 2.0, "rev-vdW-DF2": 2.2, "optB88-vdW": 1.89, "HSE06-D3(BJ)": 2.13, "ωB97M-V": 2.01}, {"member": "RuCp₂ [bis(cyclopentadienyl)ruthenium]", "note": "RuCp₂ → Ru(C₅H₅)* + C₅H₅*. Its top is the highest structure on the lowest way through all that DFT's search calculated, and may be no true saddle. A stretch of that way, between two like minima, has no located saddle, and a higher one may lie there. No value is given, since a reaction is crossed far faster than any lasts, so that the rate would rest on what happens next."}, {"member": "RuO₄ [ruthenium tetroxide]", "note": "F* + RuO₄ → RuO₄F*, bound by one of its O in the place of that F. No value is given, since a reaction is crossed far faster than any lasts, so that the rate would rest on what happens next."}]}]}